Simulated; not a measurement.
{"formula": "Zn2Te3O8", "space_group": "C2/c", "property": "point defect", "of": {"defect": "Zn on Te's site", "site": ["Te", "4e", 0, 0.8664, 0.25]}, "method": {"name": "r²SCAN supercell at one k-point, searched from several starting structures in PBEsol, corrected for its size, and set against HSE06's band edges", "program": "VASP 6.6.1, with our DFT code for the band edges and the permittivity, and pydefect 0.10.1 for the correction", "known_error": "This sort of defect wasn't checked systematically, but donors' levels deeper than 0.1 eV were 0.4 eV from measured ones on average, and anion vacancies' 0.6 eV; formation energies were 0.5 eV off for Schottky and Frenkel pairs, nearly all in halides, and a like calculation of neutral oxygen vacancies was 0.8 eV off."}, "notes": ["This Zn has no valence electron left to give once the defect's charge is −2, so at +2 the further holes are on the host's atoms. Only the nearest neighbours are listed, so longer bonds may be left out. HSE06 often makes so wide a gap too narrow, by a few tenths of an eV or, in the widest, by over 2 eV, so levels may lie further from one edge or both than is given, and one just inside the true gap may be missed. The edges' error also passes into the formation energies of charged states, and of those with a shallow or localised carrier.", "The remaining notes are on the crystal's structure and ground state.", "The gap in r²SCAN is typically 20 to 30% too narrow, by our tests."], "caution": "Some of these results are doubtful; see the notes after them.", "values": {"host_band_gap_eV": 4.75, "stable_charges": [-1, -2], "further_charges_may_be_stable": true, "transition_levels": [{"charges": "-1/-2", "above_valence_band_eV": 1.5, "below_conduction_band_eV": 3.25}], "formation_energy_with_fermi_level_at_valence_band_top_eV": {"-1": 4.89, "-2": 6.39}, "formation_energy_with_fermi_level_in_mid_gap_eV": 1.64, "growth_for_these_energies": {"favours_the_defect": "most", "chemical_potentials_from_elements_at_0_K_eV": {"Zn": -2.34, "Te": -1.05}, "in_equilibrium_with": ["O₂ gas at 1000 K and 1 bar", "solid Zn₃TeO₆ from the Materials Project"]}, "opposite_growth": {"chemical_potentials_from_elements_at_0_K_eV": {"Zn": -1.97, "Te": 0.0}, "in_equilibrium_with": ["elemental Te", "solid TeO₂ from the Materials Project"], "adds_to_formation_energy_eV": 0.69}, "unpaired_electrons": {"-1": 1, "-2": 0}, "capture_of_a_carrier": {"charge_before": -1, "captures": "electron", "zero_phonon_line_eV": 3.25, "relaxation_energy_eV": 1.02, "mean_phonon_energy_meV": 59, "huang_rhys_factor": 17.5, "classical_barrier_to_nonradiative_capture_eV": 1.21, "emission_peak_if_radiative_eV": 2.23, "emission_width_at_300_K_eV": 0.64}}, "structure": {"cell": {"a": 12.696, "b": 5.192, "c": 11.833, "beta": 99.71}, "sites": [["Zn", "8f", 0.2275, 0.2197, 0.3427], ["Te", "4e", 0, 0.8664, 0.25], ["Te", "8f", 0.1368, 0.2035, 0.0534], ["O", "8f", 0.0815, 0.0908, 0.3545], ["O", "8f", 0.1133, 0.1037, 0.6411], ["O", "8f", 0.1971, 0.388, 0.1863], ["O", "8f", 0.2355, 0.5179, 0.4624]], "relaxed_in": "r²SCAN", "starting_structure": "a measured one from the Crystallography Open Database"}, "ground_state": {"method": "r²SCAN", "program": "our DFT code", "energy_above_hull_meV_per_atom": 0, "magnetic_order": "none"}, "notes_on_the_results": {"notes": ["Charges from +2 to −2 were calculated, in a supercell of 78 atoms whose images lie 10.0 Å apart. There, at one mean-value k-point, away from Γ, VASP relaxed 18 defect structures with PBEsol, and then, with r²SCAN, the best at each charge that the defect held. A relaxation stops, often at its first step in the second functional, once it is predicted to gain under 4 meV more in the first or 8 meV in the second, and that gain is counted. One that runs out of steps may have up to 50 meV left. The size correction (after Kumagai and Oba) uses a static permittivity of 10 to 29 by axis. Of two sites it is on the one that is lowest at a charge of −2, by 0.59 eV in PBEsol. Its other charges were started only there, and on another site its levels may differ.", "Aligned by the mean electrostatic potential, HSE06's valence-band top lies 0.59 eV below r²SCAN's, and its conduction-band bottom 0.30 eV above r²SCAN's, whose gap is 3.87 eV with the supercell's settings. These values leave out spin–orbit coupling, which narrows the ground state's gap by 0.03 eV. Unless it is said below, a deep level stays put while those edges move, so its depth changes by that edge's shift.", "At a charge of −2, it has 4 O at 1.91 to 2.10 Å, where Te had 4 O at 1.88 to 2.09 Å, and lies 0.5 Å off the site. At a charge of −1, with one unpaired electron and 67% of the atoms' spin on two O and one Te, it has 4 O at 1.93 to 2.07 Å, where Te had 4 O at 1.88 to 2.09 Å, and lies 0.3 Å off the site. At a charge of +1, with one unpaired electron and 70% of the atoms' spin on two O and one Te, it has 4 O at 1.95 to 2.15 Å, where Te had 4 O at 1.88 to 2.09 Å, and one O atom has moved 0.9 Å off its site. At a charge of +2, it has 4 O at 1.90 to 2.16 Å, where Te had 4 O at 1.88 to 2.09 Å, and 2 O atoms have moved 0.9 Å off their sites.", "At a charge of −1 the defect can capture an electron from the conduction-band bottom, which frees 3.25 eV. The atoms then move, by 3.6 amu^½ Å in mass-weighted distance, and give 1.02 eV to phonons, so the emission peaks at 2.23 eV. Of that relaxation, 0.29 eV is the correction for the cell's size, mostly for the ions' polarisation beyond it. The motion and its forces are only those within the cell. By the forces that set off that motion, the phonons' mean energy is 59 meV, and so the Huang–Rhys factor is 17. That makes the band 0.58 eV wide at half its height in the cold, and 0.64 eV at 300 K. The two states' parabolas cross 1.2 eV up, which is the classical barrier to capture without light. Any error in HSE06's gap passes into these energies. Stiff modes rule the phonons' mean energy, so the Huang–Rhys factor is a lower bound. The electron is taken from its band's edge, though by this method it first traps itself in this crystal, by 1.03 eV, which would lower the zero-phonon line by as much. In our tests in GaN, this method's emission peaks were 0.15 to 0.9 eV too low.", "At a charge of +1, but for the move of the valence-band top to HSE06's, holes are bound hardly more deeply than in the perfect crystal, if at all, and may lie on the host. So that charge isn't counted. Whether a charge more positive than −1 is stable isn't known, since that turns on an energy that this method can't give.", "These numbers aren't settled, and are only for information. With the Fermi level at the valence-band top, the formation energy came out at 0.83 eV at a charge of +2, 2.10 eV at +1 and 3.52 eV at 0. Counted from the valence-band top, the runs put the level (+2/+1) at 1.28 eV and the level (+1/−1) at 1.39 eV.", "O₂ is taken as no richer than at 1000 K and 1 bar, and all else is at 0 K. With the Fermi level less than 1.56 eV below the conduction-band bottom its energy is below zero, so it would form until it had pushed the Fermi level back."]}, "run_times": {"this_property": ["Our DFT code, r²SCAN single point (26 atoms, 24 k-points): 10 s on 4 vCPUs (AMD EPYC 9R45).", "Our DFT code, HSE06 single point with band energies (26 atoms, 16 k-points, bands at 4 k-points): 2.2 min on 16 vCPUs (AMD EPYC).", "Our DFT code, r²SCAN single point with band energies (26 atoms, 60 k-points, bands at 4 k-points): 21 s on 4 vCPUs (Intel Xeon 6975P-C).", "Our DFT code, r²SCAN DFPT Γ-point phonons, permittivity and Born charges with their ground state (26 atoms, 24 k-points, further k-points of its own for the field's response): 78 s on 16 vCPUs (Intel Xeon).", "pydefect, finite-size charge corrections, 24 runs: 2 to 7 s each on 4 vCPUs (AMD EPYC), summing to 80 s.", "Its runs, timed or not, include those on the perfect crystal, and any on an element, but not those behind its hull of competing phases."]}}